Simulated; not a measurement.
{"formula": "Ce2Pt8P", "space_group": "Amm2", "property": "orbital make-up of the electronic states", "method": {"name": "r²SCAN, with Löwdin's projections of the states", "program": "our DFT code", "known_error": "In our tests on 61 crystals, our DFT code and VASP agreed within 0.05 eV on a centre and 1 point on a share nine times in ten, but another choice of orbitals often changes a share by 10 to 60% of itself, and typically moves a centre by 0.1 eV, or by 0.3 for an early metal's d and 0.7 for a metal's p."}, "notes": ["Our DFT code projects the states on free atoms' orbitals, made orthogonal by Löwdin's method, and our own script averages over energy, so counts and shares are approximate.", "A shell's centre is the mean energy of the middle 80% of its filled states, over all its element's atoms, and its marks are the means around their 10% and 90% points. Its count includes its share of the bonds, so a formally empty shell has one too.", "Energies are from the Fermi level, and states are counted down to −12 eV, or −17 for Ce 5d and P 3p. A shell may have gaps between its marks, so its centre is a mean and needn't be a level. Weight in a distant band can pull a mark far out, and the centre too.", "Densities of states are of both spins, and are converged to about 5%, except beside narrow peaks and in dips. Those at the Fermi level are averaged over about 0.1 eV, so beside a steep edge they take in its tail.", "The rest of the states lies in shells that aren't named, such as most elements' outer s, or in no orbital, as between the atoms. Most metals' empty p shells aren't projected on, so their neighbours' counts and shares take in part of that weight.", "The d shell of Ce is wide enough to take in part of the neighbours' states, so its weight in the filled states and at the Fermi level can be too high.", "These states are calculated without spin–orbit coupling, which would split Ce 4f and Pt 5d.", "The remaining notes are on the crystal's structure and ground state.", "r²SCAN leaves the 4f electron of trivalent Ce at the Fermi level, which can make an insulator a metal. A partly filled 4f shell has several states in r²SCAN, and a calculation can end in one that is up to 0.1 eV per atom above the lowest.", "r²SCAN can give a metal moments that are too large, or that the real one lacks, and can choose the wrong order."], "caution": "The crystal's structure or ground state is in some doubt; see the notes after the results.", "values": {"filled_shells": {"Ce 5d": {"electrons_per_atom": 2.0, "centre_eV": -3.46, "lower_mark_eV": -6.5, "upper_mark_eV": -0.8}, "Ce 4f": {"electrons_per_atom": 1.2, "centre_eV": -0.42, "lower_mark_eV": -2.7, "upper_mark_eV": -0.1}, "Pt 5d": {"electrons_per_atom": 8.9, "centre_eV": -3.6, "lower_mark_eV": -6.0, "upper_mark_eV": -1.4}, "P 3p": {"electrons_per_atom": 3.4, "centre_eV": -5.76, "lower_mark_eV": -7.9, "upper_mark_eV": -1.5}}, "states_at_the_fermi_level_per_eV_per_atom": 0.68, "mean_states_per_eV_per_atom_in_ranges_from_the_fermi_level": {"−1.5 to 0 eV": 0.7, "−0.3 to 0 eV": 0.91, "0 to 0.3 eV": 0.51, "0 to 1.5 eV": 1.01}, "shares_at_the_fermi_level_percent": {"Ce 4f": 49, "Pt 5d": 31, "Ce 5d": 7, "P 3p": 3, "the rest": 10}, "states_at_the_fermi_level_per_eV_per_atom_of_its_element": {"Ce 5d": 0.26, "Ce 4f": 1.82, "Pt 5d": 0.29, "P 3p": 0.2}}, "structure": {"cell": {"a": 4.272, "b": 17.46, "c": 5.42}, "sites": [["Ce", "4d", 0, 0.1244, 0], ["Pt", "2a", 0, 0, 0.4898], ["Pt", "2b", 0.5, 0, 0.8636], ["Pt", "4d", 0, 0.2008, 0.5024], ["Pt", "4e", 0.5, 0.1097, 0.4949], ["Pt", "4e", 0.5, 0.247, 0.7592], ["P", "2b", 0.5, 0, 0.2717]], "relaxed_in": "r²SCAN", "starting_structure": "a calculated one from the Materials Project"}, "ground_state": {"method": "r²SCAN", "program": "our DFT code", "energy_above_hull_meV_per_atom": 0, "magnetic_order": "ferromagnetic", "kind_of_order_is_decided_in_this_method": false}, "notes_on_the_results": {"notes": ["Within 1.5 eV of the Fermi level the density of states, per eV and atom and averaged over about 0.1 eV, is highest (3.36) at the upper end of that range. Within 1.5 eV of the Fermi level it is lowest (0.35) at −0.65 eV.", "The remaining notes are on the crystal's structure and ground state.", "The magnetic order is undecided, since the lowest states are too close to rank with confidence."]}, "run_times": {"this_property": ["Our DFT code, r²SCAN single point with density of states (11 atoms, 392 k-points, 2,535-point k-mesh for the density of states, spin-polarised): 9.2 min on 16 vCPUs (AMD EPYC).", "Our DFT code, r²SCAN single point with density of states (11 atoms, 1,573 k-points, 2,535-point k-mesh for the density of states, spin-polarised): 5.8 min on 32 vCPUs (AMD EPYC).", "Together these used 5.5 vCPU-hours."]}}